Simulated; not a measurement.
{"formula": "RbLiTl2Cl8", "space_group": "R32", "property": "band gap", "method": {"name": "HSE06, without phonons or spin–orbit coupling, but for the values that name the coupling", "program": "dft", "known_error": "In our tests on 150 semiconductors to which it gave 1 to 4 eV, HSE06 missed the measured gap by 0.3 eV on average, and was up to about 1 eV too narrow in ionic ones."}, "notes": ["HSE06's band edges were sought on its k-mesh, at points where the ground state's bands lie at or near their edges, and where its own levels pointed to a narrower gap. So a place that symmetry doesn't fix is usually taken from those bands, and is only rough.", "The change that spin–orbit coupling makes to the gap is from HSE06 made self-consistent with it.", "Coordinates of k are in the reciprocal axes of the conventional cell."], "structure": {"cell": {"a": 6.377, "c": 28.577}, "sites": [["Rb", "3a", 0, 0, 0], ["Li", "3b", 0, 0, 0.5], ["Tl", "6c", 0, 0, 0.248], ["Cl", "6c", 0, 0, 0.3339], ["Cl", "18f", -0.0025, 0.3702, 0.2264]], "relaxed_in": "r²SCAN+rVV10", "starting_structure": "a calculated one from the Alexandria database"}, "values": {"band_gap_eV": 3.44, "gap_type": "indirect", "valence_top_at": "near k = (0, 0, 1.2)", "conduction_bottom_at": "Γ", "least_direct_gap_eV": 3.5, "least_direct_gap_at": "near k = (0, 0, 0.25)", "band_gap_with_spin_orbit_eV": 3.43, "least_direct_gap_with_spin_orbit_eV": 3.49}, "ground_state": {"method": "r²SCAN+rVV10", "program": "dft", "energy_above_hull_meV_per_atom": 68, "band_gap_eV": 2.53, "band_gap_with_spin_orbit_eV": 2.52, "magnetic_order": "none"}, "notes_on_the_results": {"notes": ["At their nearest, the two edges' k-points lie 0.26 Å⁻¹ apart."]}, "run_times": {"this_property": ["HSE06 single point with band energies, 2 runs (12 atoms): 14 s (16 k-points, bands at 2 k-points) and 39 s (36 k-points, bands at 5 k-points) on 16 vCPUs (Intel Xeon).", "HSE06+SOC single point with band energies (12 atoms, 16 k-points, bands at 2 k-points): 2.3 min on 16 vCPUs (Intel Xeon).", "Together these used 50 vCPU-minutes."]}}